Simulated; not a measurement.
{"formula": "LaNi4Zn", "space_group": "Cmmm", "property": "optical response and colour of a metal", "method": {"name": "r²SCAN", "program": "dft", "known_error": "In our tests on 21 metals, its reflectance near 633 nm missed the measured one by 4 percentage points in the median, but by 19 to 28 in copper, TiN and AuAl₂, and in an earlier test by 38 in VN."}, "notes": ["The spectrum is that of independent particles, without local fields or spin–orbit coupling. The free electrons' damping isn't calculated, but taken as 0.1 eV. The transitions between bands are smeared by 0.1 eV, and their lifetimes, which would smooth peaks and dips, are left out.", "A reflectance is a flat surface's at normal incidence, and the colour is that of its mirror reflection in daylight. They and ε are means over polarisations. The film is free-standing and has that mean ε, and the sunlight is AM1.5G. The sphere is far smaller than the wavelength, and a value for a range is a mean over photon energy.", "r²SCAN misplaces the f levels of La, so the transitions from or to them are unreliable.", "The lowest plasmon is taken as the first energy at which ε₁ rises through zero with an ε₂ under 2, or under 5 if that zero is sharp. The strongest peak of energy loss can lie far higher. Over 8 eV ε₁ often grazes zero, so the plasmon can be many eV wide, and another zero could have counted. Its energy hasn't been tested against measurement."], "structure": {"cell": {"a": 5.021, "b": 8.618, "c": 4.017}, "sites": [["La", "2a", 0, 0, 0], ["Ni", "4f", 0.25, 0.25, 0.5], ["Ni", "4i", 0, 0.3231, 0], ["Zn", "2c", 0.5, 0, 0.5]], "relaxed_in": "r²SCAN", "starting_structure": "a guess, made by putting other elements into another crystal's structure, and relaxing or resizing it with learned potentials"}, "values": {"unscreened_plasma_energy_of_free_electrons_eV": 4.16, "least_unscreened_plasma_energy_over_polarisations_eV": 3.93, "polarisation_of_plasmon_and_onset": "along c", "lowest_plasmon_eV": 12.51, "interband_onset_eV": null, "reflectance_percent": {"450 nm": 55, "550 nm": 61, "633 nm": 64, "650 nm": 64}, "permittivity_at_633_nm": {"ε1": -6.8, "ε2": 23}, "interband_ε2": {"0.5 eV": 54, "0.75 eV": 54, "1 eV": 44, "1.25 eV": 37, "1.5 eV": 32, "2 eV": 22, "3 eV": 11, "5 eV": 7.4}, "plasmonic_quality_−ε1/ε2_at_633_nm": 0.3, "colour_CIELAB": {"L*": 82, "a*": 0, "b*": 5, "C*": 5}, "sunlight_absorbed_by_an_opaque_piece_percent": 37, "daylight_through_a_10_nm_film_percent": 22, "width_of_hyperbolic_range_eV": 0.0, "absorption_of_a_small_sphere_in_water_um2_per_um3": {"400 to 700 nm": 18, "700 to 1350 nm": 4.1}, "mean_interband_ε2_from_800_to_2500_nm": 44}, "ground_state": {"method": "r²SCAN", "program": "dft", "energy_above_hull_meV_per_atom": 0, "magnetic_order": "none"}, "notes_on_the_results": {"notes": ["The free electrons' plasma energy is 4.16 eV (3.9 along a, 4.0 along b and 4.5 along c). The plasmon is given for light polarised along c, where the crystal conducts best. That polarisation's ε₁ first rises through zero at 6.84 eV, but with an ε₂ of 2.6 that is too damped to count as a plasmon. With such a loss a zero counts only if its width is under a fifth of its energy, and this one's width is 4.13 eV. The lowest zero that is sharp, or has little loss, is the plasmon at 12.51 eV.", "Up to 8 eV, the mean ε₂ of the transitions between bands has a local peak of 55 at 0.6 eV. For light polarised along c, the ε₂ of the transitions between bands is already over 1 at 0.3 eV, the lowest energy that is looked at, so no onset is given. A clear window, in which it stays under 1 just above the plasmon, is looked for only where the plasmon lies under 5 eV.", "At 633 nm, depending on the polarisation, it reflects 69% along a, 61% along b and 61% along c, a contrast of 9 points by the unrounded values.", "The absorption of a small sphere of it in water has no strong, clear peak between 0.5 and 5 eV, but rises to 70 μm² per μm³ by 5 eV. The sphere's plasmon needs ε₁ near −3.5 and a small ε₂.", "From 0.57 eV to 1.95 eV, ε₁ is negative for one polarisation and positive for another, and that is the widest of several such stretches. But to count as hyperbolic it has to be larger in size than ε₂ in both, and no such range is 0.05 eV wide. Within that stretch it comes nearest at 1.16 eV, where ε is −7.8 + 46i along a, 12 + 37i along b and −17 + 37i along c."]}, "run_times": {"this_property": ["r²SCAN single point with independent-particle optics (6 atoms, 756 k-points, 109 bands, k·p interpolation between the k-points): 1.9 min on 4 vCPUs (AMD EPYC)."]}}